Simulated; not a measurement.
{"material": "HfO2 with Al on 6.25% of the cation sites and W on 3.12% of the cation sites, stress-free", "wanted": "its permittivity, stiffness and piezoelectric constants", "series": ["Fluorite oxides with 2 Al on cation sites and 1 W on cation sites, in a cell of 32 formula units, stress-free: the host changes", "HfO2 with 2 X on cation sites and 1 W on cation sites, in a cell of 32 formula units, stress-free: the element X changes", "HfO2 with 2n Al on cation sites and n W on cation sites, in a cell of 32 formula units, stress-free: the number n changes"], "method": "Plane-wave PAW DFT in our DFT code, at 0 K, in a neutral periodic cell of 32 formula units, Hf29Al2WO64, with a smooth cutoff centred at 570 eV (510 in HSE06). Structures were searched with the learned potential PET-MAD, and relaxed on the forces of r²SCAN+rVV10. The cations are in one fixed quasi-random arrangement. The search for the tetragonal phase leans against forms in which Hf and Zr lose their eighth bond, so such a form can lie lower. The cell's edges are relaxed and its angles held, but for the monoclinic one. Values in r²SCAN, PBEsol, LDA and HSE06 are each relaxed again in that functional, on its own lattice. Gaps are between the last filled and the first empty level on four k-points that include Γ, after a search for lower electronic states. Optical permittivities and Born charges are by perturbation theory, on k-points that our DFT code refines. The ions' harmonic response, the stiffness and the Berry phases are by finite differences on the k-point (¼, ¼, ¼), and in HSE06 on those four points.", "definitions": "Permittivities are relative and at fixed strain, stiffnesses are at fixed field, and piezoelectric constants are the proper ones. All are those of one domain, with no part from moving walls, hopping defects or a change of phase. Axes 1, 2 and 3 are x, y and z, which lie along or near each cell's a, b and c. In the polar phase a is the long axis, and c points along the polarisation as counted from the fluorite structure. The tetragonal phase has a cell like the fluorite's, and its fourfold axis is that of its largest shift, which is usually a. d33f is along c, with the plane across it clamped. A mean is a third of the trace. The effective polar frequency is that at which one vibration with all the Born charges' strength would give the ions' part of the permittivity. The shifts are means along axis 3, for a field or a strain along it, and linearity is tested only there. Coordinations are Hoppe's effective ones.", "known_errors": ["Mean errors of r²SCAN+rVV10 against measurements at room temperature, with marks that were set beforehand: monoclinic and polar fluorites' static permittivity, 17% on 4 values (mark 25%); bulk yttria-stabilised zirconia's static permittivity, 21% on 4 values (mark 20%) and 44% on 1 change with doping, which misses; doped tetragonal and cubic films' static permittivity, 41% on 6 values (mark 25%), which misses; yttria-stabilised zirconia's optical permittivity, 9% on 1 value (mark 10%).", "For HfO2 and its alloys alone, the sizes were off by these amounts: static permittivity −31 to +145% (8 values).", "For ZrO2 and its alloys alone, the sizes were off by these amounts: static permittivity −11 to +27% (6 values); optical permittivity +9% (1 value).", "Laboratories differ by up to about half on these permittivities. Stiffnesses, piezoelectric constants, strained films and uncompensated vacancies weren't checked against measurements.", "Against denser k-meshes, in one or two doped cells, the semilocal permittivities, stiffnesses and e33 moved by 0.2% at most, and the shears' e by under 2%, but the one k-point splits tetragonal HfO2's two equal principal values by up to 6%.", "In 16 polar cells VASP, along our DFT code's patterns of shifts, differed on average by 2.9% in the ions' part of ε33, 3.7% in e33 and 0.6% in C33.", "In 3 doped hafnias, the standard deviation between two or three quasi-random arrangements was 0 to 2% in the monoclinic phase's mean static permittivity, 1 to 5% in the polar one's, 18 to 39% in the tetragonal one's and 7 to 43% in e33.", "In 5 doped zirconias, the standard deviation between two or three quasi-random arrangements was 0 to 1% in the monoclinic phase's mean static permittivity, 1 to 10% in the polar one's, 2 to 7% in the tetragonal one's and 3 to 32% in e33."], "doubts": ["Some of these results are doubtful; see the notes after them."], "phases": {"polar orthorhombic (Pca2₁)": {"mean_static_permittivity": {"r²SCAN+rVV10": 22.3, "r²SCAN": 24.5, "PBEsol": 23.6, "LDA": 22.0, "HSE06": 23.7}, "static_permittivity_11_22_33": {"r²SCAN+rVV10": [18.6, 24.4, 24.0], "r²SCAN": [19.4, 27.0, 27.0], "PBEsol": [19.8, 26.2, 24.9], "LDA": [18.9, 24.3, 22.9], "HSE06": [18.7, 26.1, 26.4]}, "mean_optical_permittivity": {"r²SCAN+rVV10": 4.74, "r²SCAN": 4.7, "PBEsol": 5.15, "LDA": 5.18, "HSE06": 4.38}, "e33_C_per_m2": {"r²SCAN+rVV10": -1.72, "r²SCAN": -2.15, "PBEsol": -1.63, "LDA": -1.66, "HSE06": -2.03}, "e31_C_per_m2": {"r²SCAN+rVV10": -2.59, "r²SCAN": -3.82, "PBEsol": -2.44, "LDA": -1.92, "HSE06": -3.47}, "e32_C_per_m2": {"r²SCAN+rVV10": -1.8, "r²SCAN": -2.25, "PBEsol": -1.71, "LDA": -1.59, "HSE06": -1.84}, "e15_C_per_m2": {"r²SCAN+rVV10": -0.44, "r²SCAN": -0.68, "PBEsol": -0.42, "LDA": -0.31, "HSE06": -0.7}, "e24_C_per_m2": {"r²SCAN+rVV10": 0.67, "r²SCAN": 0.59, "PBEsol": 0.71, "LDA": 0.75, "HSE06": 0.5}, "d33_pm_per_V": {"r²SCAN+rVV10": -2.2, "r²SCAN": -3.4, "PBEsol": -2.2, "LDA": -2.5, "HSE06": -3.6}, "d31_pm_per_V": {"r²SCAN+rVV10": -6.4, "r²SCAN": -14.9, "PBEsol": -6.1, "LDA": -3.6, "HSE06": -14.4}, "d32_pm_per_V": {"r²SCAN+rVV10": -1.8, "r²SCAN": -1.9, "PBEsol": -1.7, "LDA": -1.7, "HSE06": -0.3}, "d15_pm_per_V": {"r²SCAN+rVV10": -5.4, "r²SCAN": -11.9, "PBEsol": -5.5, "LDA": -3.4, "HSE06": -15.9}, "d24_pm_per_V": {"r²SCAN+rVV10": 7.4, "r²SCAN": 6.4, "PBEsol": 8.5, "LDA": 8.5, "HSE06": 5.2}, "d33f_pm_per_V": {"r²SCAN+rVV10": -4.33, "r²SCAN": -5.9, "PBEsol": -4.29, "LDA": -4.16, "HSE06": -5.45}, "C11_C22_C33_GPa": {"r²SCAN+rVV10": [337, 398, 400], "r²SCAN": [253, 381, 385], "PBEsol": [328, 381, 382], "LDA": [383, 404, 399], "HSE06": [234, 387, 383]}, "C23_C13_C12_GPa": {"r²SCAN+rVV10": [129, 94, 123], "r²SCAN": [114, 57, 86], "PBEsol": [126, 96, 123], "LDA": [136, 117, 148], "HSE06": [120, 51, 92]}, "C44_C55_C66_GPa": {"r²SCAN+rVV10": [91, 82, 124], "r²SCAN": [89, 64, 115], "PBEsol": [85, 77, 117], "LDA": [90, 89, 128], "HSE06": [87, 46, 103]}, "Hill_bulk_and_shear_moduli_GPa": {"r²SCAN+rVV10": [202, 110], "r²SCAN": [163, 100], "PBEsol": [197, 103], "LDA": [220, 112], "HSE06": [162, 89]}, "gap_eV": {"r²SCAN+rVV10": 2.94, "r²SCAN": 2.96, "PBEsol": 2.59, "LDA": 2.57, "HSE06": 4.21}, "lattice_constants_A": {"r²SCAN+rVV10": [5.237, 4.983, 5.024], "r²SCAN": [5.262, 4.996, 5.039], "PBEsol": [5.233, 4.985, 5.023], "LDA": [5.181, 4.945, 4.978], "HSE06": [5.288, 5.0, 5.048]}, "what_explains_them_in_r²SCAN+rVV10": {"volume_per_cation_site_A3": 32.78, "density_g_per_cm3": 10.192, "by_element": {"Al": {"coordination": 5.6, "bond_A": 1.963, "bader_charge_e": 2.6, "mean_born_charge_e": 3.44, "shift_against_O_pm_per_MV_per_cm": 0.44, "shift_against_O_pm_per_percent_of_strain": -0.53}, "Hf": {"coordination": 6.6, "bond_A": 2.124, "bader_charge_e": 2.73, "mean_born_charge_e": 5.19, "shift_against_O_pm_per_MV_per_cm": 0.79, "shift_against_O_pm_per_percent_of_strain": -1.17}, "W": {"coordination": 5.9, "bond_A": 1.942, "bader_charge_e": 3.14, "mean_born_charge_e": 6.67, "shift_against_O_pm_per_MV_per_cm": 0.88, "shift_against_O_pm_per_percent_of_strain": -1.36}, "O": {"coordination": 3.3, "bond_A": 2.103, "bader_charge_e": -1.37, "mean_born_charge_e": -2.57}}, "largest_shear_stress_that_the_held_shape_leaves_GPa": 1.8, "anions'_mean_polar_shift_A": 0.254, "effective_polar_frequency_per_cm": 302, "ions'_part_of_the_permittivity_33": {"linear": 19.3, "between fields of ±1 MV/cm": 19.4}, "with_the_ions_clamped": {"e33_C_per_m2": 0.58, "C33_GPa": 463}, "ions'_part_of_e33_C_per_m2": {"linear": -2.3, "between strains of ±0.5%": -2.31}}}, "tetragonal (P4₂/nmc)": {"mean_static_permittivity": {"r²SCAN+rVV10": 27.8, "r²SCAN": 24.3, "PBEsol": 26.8, "LDA": 29.3, "HSE06": 22.2}, "static_permittivity's_principal_values": {"r²SCAN+rVV10": [16.7, 30.6, 36.1], "r²SCAN": [16.4, 26.3, 30.4], "PBEsol": [17.5, 28.9, 34.0], "LDA": [17.6, 32.5, 37.9], "HSE06": [16.1, 23.9, 26.5]}, "mean_optical_permittivity": {"r²SCAN+rVV10": 4.69, "r²SCAN": 4.63, "PBEsol": 5.07, "LDA": 5.12, "HSE06": 4.34}, "Hill_bulk_and_shear_moduli_GPa": {"r²SCAN+rVV10": [173, 64]}, "gap_eV": {"r²SCAN+rVV10": 3.17, "r²SCAN": 3.14, "PBEsol": 2.76, "LDA": 2.77, "HSE06": 4.28}, "lattice_constants_A": {"r²SCAN+rVV10": [5.208, 5.029, 5.05], "r²SCAN": [5.238, 5.043, 5.073], "PBEsol": [5.206, 5.033, 5.056], "LDA": [5.142, 4.99, 5.007], "HSE06": [5.238, 5.046, 5.083]}, "share_of_Hf_and_Zr_with_eight_bonds_of_those_that_vacancies_allow": {"r²SCAN+rVV10": 0.31, "r²SCAN": 0.24, "PBEsol": 0.24, "LDA": 0.34, "HSE06": 0.24}, "what_explains_them_in_r²SCAN+rVV10": {"volume_per_cation_site_A3": 33.07, "density_g_per_cm3": 10.103, "by_element": {"Al": {"coordination": 4.0, "bond_A": 1.796, "bader_charge_e": 2.59, "mean_born_charge_e": 3.22, "shift_against_O_pm_per_MV_per_cm": 1.11}, "Hf": {"coordination": 6.4, "bond_A": 2.121, "bader_charge_e": 2.73, "mean_born_charge_e": 5.17, "shift_against_O_pm_per_MV_per_cm": 1.28}, "W": {"coordination": 5.5, "bond_A": 1.926, "bader_charge_e": 3.14, "mean_born_charge_e": 6.57, "shift_against_O_pm_per_MV_per_cm": 1.51}, "O": {"coordination": 3.1, "bond_A": 2.088, "bader_charge_e": -1.37, "mean_born_charge_e": -2.55}}, "largest_shear_stress_that_the_held_shape_leaves_GPa": 0.5, "anions'_mean_tetragonal_shift_along_a_b_c_A": [0.34, 0.01, 0.03], "effective_polar_frequency_per_cm": 259, "ions'_part_of_the_permittivity_33": {"linear": 31.0, "between fields of ±1 MV/cm": 31.3}}}, "monoclinic (P2₁/c)": {"mean_static_permittivity": {"r²SCAN+rVV10": 17.9, "r²SCAN": 18.3, "PBEsol": 18.8, "LDA": 18.0, "HSE06": 17.7}, "static_permittivity's_principal_values": {"r²SCAN+rVV10": [14.7, 18.6, 20.4], "r²SCAN": [15.1, 18.9, 20.9], "PBEsol": [15.5, 19.5, 21.5], "LDA": [14.8, 18.7, 20.6], "HSE06": [14.8, 18.2, 20.2]}, "mean_optical_permittivity": {"r²SCAN+rVV10": 4.59, "r²SCAN": 4.55, "PBEsol": 4.97, "LDA": 5.01, "HSE06": 4.27}, "Hill_bulk_and_shear_moduli_GPa": {"r²SCAN+rVV10": [201, 96]}, "gap_eV": {"r²SCAN+rVV10": 2.77, "r²SCAN": 2.82, "PBEsol": 2.41, "LDA": 2.38, "HSE06": 4.01}, "lattice_constants_A": {"r²SCAN+rVV10": [5.282, 5.072, 5.126], "r²SCAN": [5.309, 5.091, 5.127], "PBEsol": [5.278, 5.073, 5.13], "LDA": [5.22, 5.026, 5.096], "HSE06": [5.311, 5.1, 5.124]}, "what_explains_them_in_r²SCAN+rVV10": {"angles_deg": [90.0, 90.0, 99.0], "volume_per_cation_site_A3": 33.91, "density_g_per_cm3": 9.852, "by_element": {"Al": {"coordination": 5.2, "bond_A": 1.939, "bader_charge_e": 2.6, "mean_born_charge_e": 3.46, "shift_against_O_pm_per_MV_per_cm": 0.68}, "Hf": {"coordination": 6.6, "bond_A": 2.118, "bader_charge_e": 2.72, "mean_born_charge_e": 5.13, "shift_against_O_pm_per_MV_per_cm": 0.52}, "W": {"coordination": 6.0, "bond_A": 1.953, "bader_charge_e": 3.13, "mean_born_charge_e": 6.53, "shift_against_O_pm_per_MV_per_cm": 0.47}, "O": {"coordination": 3.3, "bond_A": 2.102, "bader_charge_e": -1.36, "mean_born_charge_e": -2.54}}, "largest_shear_stress_that_the_held_shape_leaves_GPa": 0.9, "effective_polar_frequency_per_cm": 342, "ions'_part_of_the_permittivity_33": {"linear": 13.9, "between fields of ±1 MV/cm": 13.9}}}}, "changes": {"from": "HfO2, stress-free", "the polar phase's mean static permittivity": {"r²SCAN+rVV10": 1.4, "r²SCAN": 2.9, "PBEsol": 1.3, "LDA": 0.9, "HSE06": 2.9, "methods_agree_on_the_sign": "yes"}, "the polar phase's e33, in C/m²": {"r²SCAN+rVV10": -0.32, "r²SCAN": -0.88, "PBEsol": -0.29, "LDA": -0.19, "HSE06": -0.73, "methods_agree_on_the_sign": "yes"}, "the polar phase's d33 with its plane clamped, in pm/V": {"r²SCAN+rVV10": -0.91, "r²SCAN": -2.8, "PBEsol": -0.87, "LDA": -0.52, "HSE06": -2.34, "methods_agree_on_the_sign": "yes"}, "the tetragonal phase's mean static permittivity": {"r²SCAN+rVV10": -51.8, "r²SCAN": -97.8, "PBEsol": -58.6, "LDA": -26.9, "HSE06": -59.1, "methods_agree_on_the_sign": "yes"}, "the monoclinic phase's mean static permittivity": {"r²SCAN+rVV10": 0.6, "r²SCAN": 0.7, "PBEsol": 0.6, "LDA": 0.5, "HSE06": 0.7, "methods_agree_on_the_sign": "yes"}}, "r²SCAN+rVV10_structure_of_the_polar_phase": {"cell_A": [[10.474, 0.0, 0.0], [0.0, 9.966, 0.0], [0.0, 0.0, 10.048]], "fractional_positions": {"Al": "0.9711 0.0041 0.9863; 0.4673 0.5043 0.4847", "Hf": "0.9821 0.9879 0.5042; 0.0169 0.7642 0.7583; 0.0166 0.7634 0.2490; 0.9858 0.4890 0.0018; 0.9921 0.4918 0.4977; 0.0205 0.2526 0.7471; 0.0163 0.2502 0.2444; 0.7642 0.9891 0.7523; 0.7707 0.9929 0.2481; 0.7399 0.7616 0.0065; 0.7298 0.7533 0.4993; 0.7661 0.4915 0.2541; 0.7293 0.2544 0.0062; 0.7377 0.2583 0.4989; 0.4887 0.9909 0.9973; 0.4846 0.9928 0.5012; 0.5109 0.7514 0.7406; 0.5163 0.7573 0.2509; 0.4822 0.4906 0.0058; 0.5167 0.2614 0.7500; 0.5150 0.2663 0.2613; 0.2657 0.9905 0.7554; 0.2692 0.9898 0.2492; 0.2344 0.7601 0.0018; 0.2318 0.7583 0.5022; 0.2727 0.4920 0.7459; 0.2637 0.4914 0.2506; 0.2314 0.2519 0.0003; 0.2390 0.2572 0.4967", "W": "0.7715 0.4895 0.7519", "O": "0.8641 0.8547 0.8753; 0.8814 0.8503 0.6264; 0.8649 0.8544 0.3753; 0.8936 0.8639 0.1202; 0.9300 0.5840 0.8155; 0.8130 0.5831 0.5853; 0.9307 0.5931 0.3267; 0.8189 0.5901 0.0733; 0.8551 0.3613 0.8690; 0.8956 0.3616 0.6276; 0.8666 0.3558 0.3754; 0.8830 0.3528 0.1223; 0.9321 0.0905 0.8238; 0.8175 0.0908 0.5767; 0.9324 0.0904 0.3271; 0.8218 0.0891 0.0668; 0.6154 0.8786 0.8724; 0.6331 0.8884 0.6240; 0.6168 0.8956 0.3754; 0.6397 0.8952 0.1245; 0.6910 0.6409 0.8127; 0.5633 0.6458 0.5641; 0.6853 0.6617 0.3180; 0.5707 0.6587 0.0690; 0.6194 0.4001 0.8796; 0.6644 0.3826 0.6481; 0.6085 0.4018 0.3968; 0.6315 0.3951 0.1342; 0.6795 0.1539 0.8298; 0.5702 0.1601 0.5723; 0.6856 0.1651 0.3188; 0.5663 0.1598 0.0764; 0.3644 0.8543 0.8746; 0.3824 0.8555 0.6256; 0.3663 0.8546 0.3759; 0.3934 0.8564 0.1236; 0.4346 0.5907 0.8267; 0.3205 0.5923 0.5674; 0.4329 0.5898 0.3200; 0.3166 0.5900 0.0734; 0.3663 0.3527 0.8749; 0.4059 0.3721 0.6211; 0.3650 0.3631 0.3785; 0.3819 0.3516 0.1279; 0.4361 0.0886 0.8184; 0.3185 0.0919 0.5750; 0.4343 0.0942 0.3262; 0.3193 0.0855 0.0669; 0.1065 0.9015 0.8916; 0.1315 0.8946 0.6337; 0.1154 0.8964 0.3815; 0.1497 0.8769 0.1399; 0.1822 0.6609 0.8194; 0.0651 0.6599 0.5757; 0.1792 0.6557 0.3275; 0.0665 0.6544 0.0710; 0.1124 0.3923 0.8729; 0.1450 0.3914 0.6221; 0.1143 0.3904 0.3720; 0.1323 0.3890 0.1228; 0.1867 0.1614 0.8175; 0.0683 0.1585 0.5687; 0.1860 0.1602 0.3170; 0.0653 0.1433 0.0668"}}, "notes_on_the_results": {"doubts": ["The polar phase's softest strain has a modulus of 82 GPa in r²SCAN+rVV10, 61 GPa in r²SCAN, 77 GPa in PBEsol, 87 GPa in LDA and 44 GPa in HSE06, so the constants d that involve it are uncertain.", "In every method the tetragonal cell has distorted with the cell's own period, and only 24 to 34% of the Hf and Zr that could have eight bonds keep them. That can halve its permittivity."]}, "run_times": ["one phase's search with PET-MAD, and its r²SCAN+rVV10 relaxations in our DFT code, 6 runs (96 atoms): 219 to 2,176 s each on 8 vCPUs (Intel Xeon).", "r²SCAN+rVV10 relaxations and responses to fields and strains, for 3 phases, in our DFT code (96 atoms): 8,586 s on 16 vCPUs (Intel Xeon).", "the phases relaxed again in r²SCAN, in our DFT code, with steps from PET-MAD (96 atoms): 865 s on 8 vCPUs (Intel Xeon).", "r²SCAN relaxations and responses to fields and strains, for 3 phases, in our DFT code (96 atoms): 2,772 s on 16 vCPUs (Intel Xeon).", "the phases relaxed again in PBEsol, in our DFT code, with steps from PET-MAD (96 atoms): 285 s on 8 vCPUs (Intel Xeon).", "PBEsol relaxations and responses to fields and strains, for 3 phases, in our DFT code (96 atoms): 2,817 s on 16 vCPUs (Intel Xeon).", "the phases relaxed again in LDA, in our DFT code, with steps from PET-MAD (96 atoms): 182 s on 8 vCPUs (AMD EPYC).", "LDA relaxations and responses to fields and strains, for 3 phases, in our DFT code (96 atoms): 1,602 s on 16 vCPUs (Intel Xeon).", "HSE06 relaxations and responses to fields and strains, for 3 phases, in our DFT code (96 atoms): 505 s on one H100."]}